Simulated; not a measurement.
{"formula": "Ra3VO5", "space_group": "I4/mcm", "property": "magnetic ground state among collinear orders", "method": {"name": "r²SCAN+U (U = 1 eV on V)", "program": "dft", "known_error": "On oxides and halides with a U in our tests, it told rightly whether a magnet has a net moment or is an antiferromagnet in 158 of 184, missed measured ordered moments by 0.3 μB on average, and gave an order to 10 of 11 that really have none."}, "notes": ["The moments are spins alone, and a site's is that within a sphere whose radius is about 0.4 of its atom's shortest bond.", "The values with spin–orbit coupling rest on a further run, with no atom moved and the spins started along c. All the others leave it out.", "Nearly all the compounds of Ra from which the hull is built are copies of like elements' compounds, so a missing competing phase is likelier than usual.", "A U can give moments to a compound with one d electron that really has none, as it does the metal SrVO₃, and VO₂, whose ions really pair."], "caution": "Some of these results are doubtful; see the notes after them.", "values": {"magnetic_order": "antiferromagnetic", "kind_of_order_is_decided_in_this_method": false, "net_moment_μB_per_formula_unit": 0.0, "site_moments_μB": {"V": [0.72, -0.72]}, "with_spin_orbit": {"sizes_of_spin_moments_μB": {"V": 0.72}}, "without_it_on_the_same_k_points": {"sizes_of_spin_moments_μB": {"V": 0.72}}, "list_of_orders": [{"order": "spins opposed in none of the V–V pairs at 5.31 Å and all at 6.04 Å", "energy_meV_per_magnetic_atom": -0.3}, {"order": "spins opposed in all of the V–V pairs at 5.31 Å and none at 6.04 Å", "energy_meV_per_magnetic_atom": -0.2}, {"order": "spins opposed in half of the V–V pairs at 5.31 Å and half at 6.04 Å", "energy_meV_per_magnetic_atom": -0.1}, {"order": "spins opposed in half of the V–V pairs at 5.31 Å and all at 6.04 Å", "energy_meV_per_magnetic_atom": -0.1}, {"order": "the ground state's order (spins opposed in all of the V–V pairs at 5.31 Å and all at 6.04 Å)", "energy_meV_per_magnetic_atom": -0.1}, {"order": "parallel spins", "energy_meV_per_magnetic_atom": 0}]}, "structure": {"cell": {"a": 7.506, "c": 12.083}, "sites": [["Ra", "4a", 0, 0, 0.25], ["Ra", "8h", 0.1811, 0.6811, 0], ["V", "4b", 0, 0.5, 0.25], ["O", "4c", 0, 0, 0], ["O", "16l", 0.1323, 0.6323, 0.3422]], "relaxed_in": "r²SCAN+U (U = 1 eV on V)", "starting_structure": "a guess, made by putting other elements into another crystal's structure, with its cell estimated from like compounds, by learned potentials and a fit to DFT's volumes"}, "ground_state": {"method": "r²SCAN+U", "program": "dft", "energy_above_hull_meV_per_atom": 0}, "notes_on_the_results": {"notes": ["By their coarse meshes of k-points, the list's energies can be several meV off.", "The lowest orders that were compared lie within 1 meV per magnetic atom of each other, so in this method the crystal would order only below about 10 K, if at all, unless other pairs of spins couple more strongly.", "The magnetic order is undecided, since the lowest states are too close to rank with confidence. One of them has a net moment of 1.0 μB per formula unit, and the values are for another. Spins are opposed in all of the V–V pairs at 5.31 Å and in all at 6.04 Å. The spins form alternating (101) layers, 3.2 Å apart.", "This is the lowest state found from eight collinear starts. The list's distances and energies, per V, are from rougher runs with fewer k-points, on the structure relaxed from parallel spins. With the full k-points, and relaxed only where that promised a gain, this state lies 0.1 meV per V below parallel spins. Relaxing this order promised next to no gain, so its structure is the one to which the parallel start relaxed. The order that is lowest in the list has no final run to set against this one, so the pattern of the opposed spins is in doubt. The gap depends on the order: in r²SCAN+U and on the same k-points, another state, with a net moment of 1.0 μB per formula unit, has a gap that is 0.20 eV narrower. The list leaves out further states, from −0.1 up.", "The electrons with a U may settle in several states, and this is the lowest that a search found in this cell. A run that starts from free atoms' orbitals, with high parallel spins, ends instead in a metal. Before DFT's relaxation, which may have begun from a structure that a learned potential had relaxed, that lies 27 meV per atom above the lowest state that a search of the orbitals finds."]}}